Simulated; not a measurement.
{"formula": "BaSnS3", "space_group": "Pnma", "property": "refractive index and optical absorption", "method": {"name": "r²SCAN+rVV10 by independent particles, moved to HSE06's gap, without excitons, local fields, phonons or spin–orbit coupling", "program": "dft", "known_error": "In our tests on 54 crystals with direct gaps over 1.2 eV, it missed the refractive index measured below the gap by 3% on average, while Abbe numbers were about a quarter too high, and absorption near the edge was often only half the measured."}, "notes": ["The onsets share the error of HSE06's gap. In our tests on 150 semiconductors to which it gave 1 to 4 eV, HSE06 missed the measured gap by 0.3 eV on average, and was up to about 1 eV too narrow in ionic ones.", "Coordinates of k are in the reciprocal axes of the conventional cell.", "The remaining notes are on the crystal's structure and ground state.", "The gap in r²SCAN+rVV10 is typically 20 to 30% too narrow, by our tests."], "caution": "Some of these results are doubtful; see the notes after them.", "structure": {"cell": {"a": 8.533, "b": 3.933, "c": 14.56}, "sites": [["Ba", "4c", 0.0775, 0.25, 0.174], ["Sn", "4c", 0.3322, 0.25, 0.9427], ["S", "4c", 0.21, 0.25, 0.7903], ["S", "4c", 0.3387, 0.25, 0.5025], ["S", "4c", 0.4719, 0.25, 0.1011]], "relaxed_in": "r²SCAN+rVV10", "starting_structure": "a calculated one from the Materials Project"}, "values": {"refractive_index_at_long_wavelengths": 2.59, "electronic_permittivity": 6.69, "refractive_index_at_589_nm": 2.89, "refractive_index_at_589_nm_by_polarisation": {"along a": 3.03, "along b": 2.89, "along c": 2.74}, "birefringence_at_long_wavelengths": 0.095, "birefringence_at_589_nm": 0.295, "abbe_number": null, "onset_of_direct_absorption_at_1_per_μm_eV": 2.08, "onset_above_band_gap_eV": 0.4, "onset_of_direct_absorption_at_10_per_μm_eV": 2.98, "direct_absorption_at_589_nm_per_μm": 1.1, "efficiency_of_an_ideal_solar_cell_0.5_μm_thick_by_direct_absorption_percent": 17.3}, "ground_state": {"method": "r²SCAN+rVV10", "program": "dft", "energy_above_hull_meV_per_atom": 0, "magnetic_order": "none"}, "notes_on_the_results": {"notes": ["Every transition is moved up by 0.57 eV, which makes the least direct gap 1.94 eV, as in HSE06. The band gap in HSE06 is 1.68 eV, and without phonons nothing is absorbed between the two.", "The transition across r²SCAN+rVV10's least direct gap, at a point near k = (0.17, 0, 0), is weak: its Kane energy 2|p|²/m is 0.02 eV, as a mean over polarisations (0.00 along a, 0.06 along b and 0.00 along c). The first transition at that point whose mean Kane energy is 1 eV or more lies 1.08 eV higher.", "Some polarisation reaches 1 per μm at 1.96 eV, and at 2.40 eV all of them do, a spread of 0.44 eV. By axis, it is first reached at 1.96 eV along a, 2.18 eV along b and 2.40 eV along c.", "Up to 9 eV, the mean ε₂, smoothed, has peaks of 4.5 at 3.3 eV and 13 at 6.5 eV.", "Light of 589 nm lies above the direct gap, so the index there is the real part of a complex one, which we haven't tested and which can change fast with the wavelength. The mean index rises by 0.1633 from 656 to 486 nm, for an Abbe number of 11.6, which doesn't count, since the crystal absorbs at or near those wavelengths.", "Sunlight (AM1.5G) offers 22.9 mA/cm² above the band gap of 1.68 eV, of which a film 500 nm thick on a mirror, with no reflection at its front, absorbs 13.7 by direct transitions. With only the radiative loss of a perfect absorber with that gap, a film's efficiency would be 17.3%."]}, "run_times": {"this_property": ["HSE06 single point with band energies (20 atoms, 32 k-points, bands at 4 k-points): 47 s on 32 vCPUs (Intel Xeon).", "r²SCAN+rVV10 single point with independent-particle optics, 2 runs (20 atoms, 36 k-points): 40 s (1 k-point for the optics, 50 empty bands) and 13 min (110 empty bands) on 4 vCPUs (AMD EPYC).", "Together these used 80 vCPU-minutes."]}}